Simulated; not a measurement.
{"fragment": "Al(N(CH3)2)3", "formula": "AlC6H18N3", "covered_by": "(EtCp)*, 5 in the cell, or 3.0 a nm²", "abbreviations": {"EtCp": "ethylcyclopentadienyl, C7H9"}, "face": "NiAl(110)", "about": "Part of a network of reactions for the thermal atomic layer deposition of NiAl on itself. The slab was cut from the crystal at rev-vdW-DF2's lattice (a = 2.881 Å), and is 6.2 Å thick, with its lowest 50% of atoms held and Al and Ni outermost. In rev-vdW-DF2 it had the lowest surface energy of 8 endings of 5 low-index faces that aren't polar, each in its smallest cell, at chemical potentials midway between those of the film's equilibria with its two neighbouring solids. In rev-vdW-DF2's tests of this slab with Cl, CO and an adatom, a finer k-mesh than the energies' moved an energy of adsorption by up to 0.02 eV (1.2%), a wider cell (where the site was the same) by 0.01 eV (1.1%), and more held layers by 0.04 eV (2.9%), where the percentages are of those energies' mean size.", "method": "Plane-wave PAW DFT in our DFT code. rev-vdW-DF2 made the structures and vibrations, from starts that learned potentials proposed, and r²SCAN+rVV10, optB88-vdW and RPBE are single points on those structures. optB88-vdW is close kin to rev-vdW-DF2, so their agreement shows little. RPBE has no dispersion, so it binds large fragments too weakly, to the slab and to each other. A star marks what is adsorbed. Energies are electronic, with no zero-point energy unless they say so. PET-MAD ran with D3 dispersion. The slab is Al56Ni56, with its lowest 56 atoms held, in a cell of 1.64 nm² by 27.5 Å, with a dipole correction. Its k-mesh is 2×2 shifted for structures and 3×3 for energies, which are extrapolated from a Gaussian smearing of 0.2 eV. Each energy had a search for lower electronic states. rev-vdW-DF2's also tested for a magnet, and the other methods have spin only where it found one. In a bond or a structure the slab's atoms are marked (s) and the layer's (l), and z is from the slab's highest atom under the layer alone. Atoms count as bonded within 1.22 times the sum of their covalent radii plus 0.1 Å, and hollows of different stacking aren't told apart. Wavenumbers are with the slab held still, so by the reduced mass the stretch of a bond to one of its atoms is too low, by up to about half where that atom is much the lighter. The layer is held still too, so the stretch of a heavy atom's bond to one of its light atoms can be several times too low. The layer's copies are spectators, and whatever the equation names is added to them. Every structure has that same count, which stay whole on the slab but are arranged anew, and its energy is taken against the layer alone, as its own search arranged it, which needn't be the lowest way. What is added can squeeze the spectators into the rest of a small cell, which can cost more than on a wide face at this coverage. Only a metal atom that is added, bare or in a complex, may bond to spectators, and not if one of its ligands is their like. Any other bond to one counts as another species, and so as another step. Whether such a layer would form, or last at a process's temperature, isn't tested here.", "the_layer_alone_in_rev-vdW-DF2": {"copies_by_their_bonds": {"C to 1 Al; C to 1 Al and 1 Ni; C to 1 Ni (×3)": 1, "C to 1 Al; C to 1 Ni": 1, "C to 1 Al": 1, "C to 1 Al; C to 1 Al and 1 Ni (×2); C to 1 Ni (×2)": 1, "C to 1 Al (×2); C to 1 Ni": 1}}, "known_errors": ["Against 9 binding energies of H, O and small molecules on Ru, Rh and Ir, derived from measurements, the mean absolute error was 0.33 eV (29% of the mean size) in rev-vdW-DF2, 0.49 (43%) in r²SCAN+rVV10, 0.33 (29%) in optB88-vdW and 0.29 (25%) in RPBE. In rev-vdW-DF2, all of them were too strong. RPBE's error is mostly that of NH₃ and two alkanes, which it binds too weakly or not at all. In rev-vdW-DF2, 7 differences between them of over 0.2 eV (0.61 on average) were 25% off, and 100% had the right sign. So rev-vdW-DF2 missed our pass mark (0.2 eV and 25%, with differences under 50% off and 85% right in sign). Trends between faces are barely tested. No measured case had a halogen, a precursor or a large ligand, or was on Mo or a compound.", "In all 26 whole reactions that were checked against tabulated enthalpies (of metal halides, carbonyls and RuO₄), all four methods put the way from the gaseous precursor to the film too far uphill, by a mean 1.6 to 1.9 eV a molecule (47% to 57% of the mean size). Their spread doesn't show this error, and how it's shared among the steps is unknown.", "That check is of clean faces. Among spectators only two values were checked, water's binding among O on Ru and CO's barrier to burning among O on Rh (with 0.44 of a layer, against the measured 0.5), and the mean absolute error was 0.18 eV (20% of the mean size) in rev-vdW-DF2, 0.33 (37%) in r²SCAN+rVV10, 0.18 (21%) in optB88-vdW and 0.27 (30%) in RPBE. These are too few for a pass.", "A lower arrangement may exist. A fragment that is no step's reactant has seldom had such a start.", "Of 161 random states and tops on covered faces, a search twice as long from another seed found one lower by over 0.1 eV for 29 (18%), by 1.12 eV at most, and only a higher one for 25. It found one for 1 of the 2 that had none.", "In 14 random cases with no spin in the narrower cells, VASP's r²SCAN+rVV10 gave the saddles' heights over their two ends within 0.008 eV of this program's on average (1.0% of their mean size), and 0.04 eV at worst."], "search": "The learned potential PET-MAD relaxed 56 starts, and then 48 changes to the lowest. The starts brought the free molecule down onto the layer or into a hole in it, or took its poses from the clean face, so a lower form may lie behind a barrier. Some were set aside, as a spectator rose out of contact with the slab (17 starts); a spectator broke up (6 starts); two spectators came within bonding distance (5 starts). Another learned potential relaxed the lowest again. DFT relaxed 4 of the proposed structures.", "reaction": "Al(N(CH3)2)3(g) → Al(N(CH3)2)3*", "its_energy_eV": {"covered": {"rev-vdW-DF2": -0.91, "r²SCAN+rVV10": -0.9, "optB88-vdW": -1.25, "RPBE": 0.38, "range": "1.63 eV, 190% of their mean size (0.35 eV without RPBE)", "signs": "differ, but only by RPBE's"}, "clean": {"rev-vdW-DF2": -2.57, "r²SCAN+rVV10": -2.76, "optB88-vdW": -2.69, "RPBE": -0.75}}, "rise_from_the_clean_face_eV": {"rev-vdW-DF2": 1.65, "r²SCAN+rVV10": 1.86, "optB88-vdW": 1.44, "RPBE": 1.13, "range": "0.73 eV, 48% of their mean size (0.42 eV without RPBE)", "signs": "agree"}, "in_rev-vdW-DF2": {"bonded": "it lies clear of the slab", "bonded_on_the_clean_face": "Al to 2 Al and 1 Ni; N to 1 Al (×2)", "bonds_to_the_slab_Å": "none, and the nearest contact is 4.68 Å", "own_bonds_Å": {"Al1–N6": 1.79, "C2–N6": 1.45, "N6–C7": 1.45, "Al1–N15": 1.79, "C11–N15": 1.45, "N15–C16": 1.45, "Al1–N24": 1.79, "C20–N24": 1.45, "N24–C25": 1.45}, "bader_charge_e": 0.0, "bader_charges_e": {"Al1": 2.38, "C2": 0.35, "N6": -1.43, "C7": 0.36, "C11": 0.36, "N15": -1.43, "C16": 0.34, "C20": 0.35, "N24": -1.42, "C25": 0.36}, "work_function_eV": {"the_layer_alone": 3.74, "with_it": 3.78}, "wavenumbers_cm-1": "38 40 43 47 57 72 86 97 117 124 133 148 181 190 191 242 245 247 253 259 264 287 296 309 317 390 395 529 683 689 983 984 988 1055 1055 1057 1079 1083 1086 1124 1128 1129 1154 1161 1163 1256 1266 1267 1390 1394 1398 1416 1416 1418 1422 1423 1424 1429 1434 1442 1448 1450 1453 1466 1468 1473 2837 2839 2841 2845 2853 2858 2861 2868 2877 2882 2889 2934 2985 2994 2997 3003 3004 3007", "to_the_nearest_spectators_Å": ["H22–H(l) 2.22", "H27–H(l) 2.32", "H17–C(l) 2.58"], "structure_Å": "Al1 0.00 0.00 5.82; C2 -0.93 -2.72 5.88; H3 -0.10 -2.83 5.16; H4 -0.71 -3.35 6.76; H5 -1.83 -3.15 5.39; N6 -1.13 -1.33 6.23; C7 -2.25 -1.14 7.14; H8 -3.20 -1.51 6.70; H9 -2.39 -0.08 7.39; H10 -2.10 -1.69 8.09; C11 2.42 -1.46 6.26; H12 3.18 -1.18 7.02; H13 2.95 -2.04 5.48; H14 1.69 -2.13 6.75; N15 1.76 -0.29 5.71; C16 2.72 0.63 5.12; H17 3.36 0.11 4.38; H18 3.39 1.08 5.88; H19 2.21 1.45 4.59; C20 0.16 2.86 5.78; H21 1.14 2.62 6.24; H22 0.36 3.38 4.82; H23 -0.35 3.58 6.45; N24 -0.63 1.66 5.59; C25 -1.99 1.99 5.19; H26 -2.00 2.58 4.25; H27 -2.58 1.08 5.01; H28 -2.51 2.60 5.95; H(l) 0.68 5.57 4.54; H(l) -2.83 -1.05 4.13; C(l) 3.90 -1.10 2.16"}, "notes": ["Al(N(CH3)2)3* is bound differently on the clean face (Al to 2 Al and 1 Ni; N to 1 Al (×2)), so the two faces' values are of unlike states."], "doubts": ["Some of these results are doubtful; see the notes after them."], "notes_on_the_results": {"doubts": ["On PET-MAD 10 of 56 starts of Al(N(CH3)2)3* broke up, so it may split where it reaches the slab, as most of those starts put it in a ready hole in the layer. Its state is only the lowest that stayed whole."]}, "run_times": ["a search for a fragment's layers with the learned potential PET-MAD (256 atoms): 5,318 s on 16 vCPUs (AMD EPYC).", "anneals by molecular dynamics, and relaxations with a learned potential, and not DFT (192 atoms): 163 s on one shared H100.", "relaxations with a learned potential, and not DFT, 2 runs (192 to 220 atoms): 2 to 3 s each on one shared H100.", "rev-vdW-DF2 relaxation of a slab in our DFT code, 8 runs (192 to 220 atoms): 288 to 688 s each on 16 vCPUs (AMD EPYC).", "rev-vdW-DF2 single point on a slab in our DFT code, with a search for lower electronic states, 3 runs (192 atoms): 77 to 660 s each on 16 vCPUs (AMD EPYC).", "a search for a fragment's poses with the learned potential PET-MAD (140 atoms): 2,565 s on 16 vCPUs (AMD EPYC).", "a search for a fragment's poses among spectators with the learned potential PET-MAD (220 atoms): 3,502 s on 16 vCPUs (AMD EPYC).", "r²SCAN+rVV10 single point on a slab in our DFT code, with a search for lower electronic states (192 atoms): 382 s on 16 vCPUs (AMD EPYC).", "optB88-vdW single point on a slab in our DFT code, with a search for lower electronic states (192 atoms): 108 s on 16 vCPUs (AMD EPYC).", "RPBE single point on a slab in our DFT code, with a search for lower electronic states (192 atoms): 93 s on 16 vCPUs (AMD EPYC).", "rev-vdW-DF2 single point on a slab in our DFT code, with a search for lower electronic states (220 atoms): 256 s on 32 vCPUs (AMD EPYC).", "rev-vdW-DF2 force constants of an adsorbate by finite differences in our DFT code, 5 runs (220 atoms): 1,034 to 1,584 s each on 16 vCPUs (AMD EPYC, Intel Xeon).", "r²SCAN+rVV10 single point on a slab in our DFT code, with a search for lower electronic states (220 atoms): 430 s on 32 vCPUs (Intel Xeon).", "optB88-vdW single point on a slab in our DFT code, with a search for lower electronic states (220 atoms): 64 s on 32 vCPUs (AMD EPYC).", "RPBE single point on a slab in our DFT code, with a search for lower electronic states (220 atoms): 87 s on 32 vCPUs (AMD EPYC).", "rev-vdW-DF2 relaxation with a molecule's height held in our DFT code, with the learned potential PET-MAD choosing the steps (220 atoms): 382 s on 16 vCPUs (AMD EPYC)."]}